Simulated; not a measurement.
{"material": "amorphous Si₈₅B₁₅ oxide", "nominal_atomic_percent": {"B": 5.13, "O": 65.81, "Si": 29.06}, "how_its_cells_were_made": "The learned potential PET-MAD-S 1.6 cooled 6 melts of about 100 atoms (starting temperature 4300 to 4500 K) at 120 K/ps, with its pressure corrected to DFT's, to 45% of their starting temperature, and then to 300 K in a few ps. VASP, in r²SCAN+rVV10 without spin, then relaxed each glass's atoms and volume at 0 K. Springs kept the hot anions from pairing. So fast a quench leaves more disorder than a real glass has, and the composition may really crystallise or unmix.", "cell": "Number 1 of 6. One cell's values scatter about the glass's.", "atoms_in_the_cell": {"B": 6, "O": 67, "Si": 29}, "structure": {"method": "A learned potential's quench, last relaxed in r²SCAN+rVV10 by our DFT code.", "cubic_cell_side_angstrom": 11.564, "positions_angstrom": {"B": [[9.99, 0.74, 8.01], [1.92, 5.78, 10.01], [2.94, 10.09, 4.9], [10.25, 2.39, 3.92], [6.89, 4.04, 1.39], [4.81, 2.48, 8.25]], "O": [[2.52, 2.42, 4.68], [7.41, 1.47, 3.89], [1.26, 4.75, 4.09], [4.8, 1.85, 11.38], [2.75, 4.63, 6.29], [0.3, 7.55, 5.21], [4.77, 10.76, 1.56], [2.85, 4.85, 9.65], [7.18, 8.61, 5.56], [1.74, 9.68, 4.39], [0.88, 3.59, 8.63], [2.35, 2.32, 10.42], [8.22, 7.03, 3.65], [10.82, 11.22, 7.8], [0.24, 5.89, 7.31], [8.36, 10.97, 10.84], [9.49, 1.44, 6.94], [1.88, 8.01, 7.17], [2.66, 0.27, 0.35], [4.7, 8.22, 0.95], [0.55, 3.4, 6.13], [3.2, 11.41, 5.25], [0.11, 7.74, 0.61], [6.51, 4.04, 0.07], [6.3, 3.06, 2.14], [11.15, 3.02, 3.1], [11.16, 8.7, 3.0], [5.72, 7.54, 3.78], [9.95, 1.08, 3.65], [5.59, 3.03, 9.25], [9.62, 1.09, 9.29], [10.91, 8.48, 7.49], [3.94, 6.62, 7.91], [1.98, 7.06, 9.58], [8.36, 10.57, 4.22], [5.25, 10.48, 7.99], [5.27, 4.62, 6.89], [3.22, 7.53, 3.1], [7.04, 5.97, 5.65], [2.46, 6.85, 0.81], [9.62, 3.07, 4.94], [0.45, 5.29, 1.75], [10.09, 5.32, 3.42], [3.71, 0.19, 9.58], [4.82, 1.57, 3.86], [7.05, 9.48, 1.0], [6.14, 3.73, 4.59], [9.72, 9.54, 0.99], [7.43, 1.84, 10.75], [10.99, 10.01, 5.37], [5.31, 1.56, 7.35], [4.07, 6.53, 5.36], [10.05, 3.96, 7.48], [8.34, 0.06, 1.83], [3.98, 9.19, 5.01], [6.7, 11.26, 6.07], [8.83, 10.0, 6.84], [5.32, 9.98, 10.64], [9.47, 7.0, 1.51], [2.5, 9.52, 1.57], [7.27, 0.34, 8.61], [0.9, 5.47, 10.86], [2.73, 0.39, 2.86], [7.81, 4.93, 1.94], [7.68, 3.51, 6.66], [3.47, 2.78, 8.15], [3.42, 9.08, 9.06]], "Si": [[6.15, 2.44, 3.63], [8.86, 5.99, 2.61], [2.38, 3.37, 9.2], [4.41, 10.31, 9.34], [7.04, 7.27, 4.68], [6.58, 4.45, 5.95], [3.32, 1.09, 4.2], [8.51, 0.39, 3.4], [0.93, 6.35, 0.65], [0.28, 8.99, 4.43], [4.22, 7.73, 4.33], [9.2, 2.97, 6.5], [11.52, 4.61, 3.12], [5.49, 9.6, 0.64], [2.87, 7.72, 8.42], [8.17, 0.69, 9.89], [0.41, 7.43, 6.83], [3.21, 8.04, 1.58], [6.06, 2.71, 10.77], [8.37, 10.4, 0.78], [10.49, 8.27, 1.57], [3.41, 1.18, 10.83], [3.15, 11.01, 1.63], [10.43, 9.93, 6.89], [6.13, 0.17, 7.5], [1.85, 3.77, 5.25], [7.75, 10.11, 5.65], [0.06, 4.26, 7.41], [4.0, 5.6, 6.65]]}}, "density": {"method": "The volume that VASP's r²SCAN+rVV10 gave after the learned potential's quench.", "known_error": "It was 4% from the measured density (root mean square) in 45 oxide glasses and dense films.", "g_per_cm3": 2.1}, "thermal_conductivity": {"method": "Calculated by the harmonic theory of Allen and Feldman, in r²SCAN+rVV10 without spin, by our plane-wave PAW DFT code. That relaxed the cell's atoms again at its volume, to 0.003 eV/Å, and found its force constants by perturbation theory, at 500 eV and Γ. They were interpolated to 4×4×4 wavevectors, with the long-ranged forces of the Born charges. A mode's diffusivity sums its couplings to the others by the heat flux, and we gave that sum's delta function a Gaussian's standard deviation of 1.6 meV, which is four spacings of the lower half of the modes. The modes have Bose–Einstein statistics, and the structure is frozen at every temperature. Anharmonicity, the long free paths of sound waves, any electrons' heat and a film's interfaces are left out.", "known_error": "It usually reads low, and it failed its check on films. For about 55 bulk oxide glasses at room temperature, it gave a median 0.8 of the measured value, and 0.65 to 1.1 for eight in ten. About a quarter of those were measured as diffusivities, which we multiplied by our own heat capacities. For 19 oxide and nitride films the median was 0.8 too, but that range was 0.5 to 1.6, and it predicted the changes between one laboratory's films no better than assuming none. In–Zn and In–Ga–Zn oxides read 0.45 to 0.75, and no oxide of Hf or Zr could be checked. Other temperatures are nearly unchecked, and the cold values can be much lower still, as Si₃N₄'s was at 100 K.", "at_300_k_w_per_m_k": 0.887, "along_x_y_and_z_at_300_k_w_per_m_k": [0.9, 1.03, 0.734], "by_temperature_w_per_m_k": {"100 K": 0.447, "150 K": 0.618, "200 K": 0.737, "250 K": 0.823, "300 K": 0.887, "400 K": 0.977, "500 K": 1.04, "600 K": 1.07}}, "dielectric_response": {"method": "Perturbation theory in r²SCAN+rVV10 by our DFT code, on a shifted 2×2×2 mesh, with the ions' part from the harmonic modes at Γ. One soft mode can dominate that part in a cell.", "known_error": "These weren't themselves checked against measurements. In 356 oxide cells both constants were a median 2% above those of a method in VASP, whose static constant erred by about 25% against measured oxides. That one was 1.6 to 1.8 times too high for five of nine films with much La or Zr, and only 0.4 to 0.6 of the four highest measured constants, those of Nb₂O₅, SrTa₂O₆, LaLuO₃ and a bismuth borate.", "electronic_dielectric_constant": 2.09, "static_dielectric_constant": 3.63, "mean_born_charges_e": {"B": 2.25, "O": -1.59, "Si": 3.21}}, "run_times": ["r²SCAN+rVV10 relaxation, perturbation theory with a field and Allen–Feldman sums in our DFT code (102 atoms): 1,216 s on 16 vCPUs (AMD EPYC)."]}